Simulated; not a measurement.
{"formula": "V5CrAl2", "space_group": "I4/mmm", "property": "optical response and colour of a metal", "method": {"name": "r²SCAN", "program": "our DFT code", "known_error": "In our tests on 21 metals, its reflectance near 633 nm missed the measured one by 4 percentage points in the median, but by 19 to 28 in copper, TiN and AuAl₂, and in an earlier test by 38 in VN."}, "notes": ["The spectrum is that of independent particles, without local fields or spin–orbit coupling. The free electrons' damping isn't calculated, but taken as 0.1 eV. The transitions between bands are smeared by 0.1 eV, and their lifetimes, which would smooth peaks and dips, are left out.", "A reflectance is a flat surface's at normal incidence, and the colour is that of its mirror reflection in daylight. They and ε are means over polarisations. The film is free-standing and has that mean ε, and the sunlight is AM1.5G. The sphere is far smaller than the wavelength, and a value for a range is a mean over photon energy.", "These are the figures of the magnetic order that is given, and can change much with that order. The plasma energy and colour can be far off if the moments are false.", "The lowest plasmon is taken as the first energy at which ε₁ rises through zero with an ε₂ under 2, or under 5 if that zero is sharp. The strongest peak of energy loss can lie far higher. Over 8 eV ε₁ often grazes zero, so the plasmon can be many eV wide, and another zero could have counted. Its energy hasn't been tested against measurement.", "The remaining notes are on the crystal's structure and ground state.", "r²SCAN puts the magnetic metals Cr, Fe and Co too low in energy beside many of their compounds, so one that has been made can seem unstable, most of all where that element is among its competing phases.", "r²SCAN can give a metal moments that are too large, or that the real one lacks, and can choose the wrong order."], "structure": {"cell": {"a": 4.302, "c": 11.774}, "sites": [["V", "2a", 0, 0, 0], ["V", "8g", 0, 0.5, 0.1133], ["Cr", "2b", 0, 0, 0.5], ["Al", "4e", 0, 0, 0.2501]], "relaxed_in": "r²SCAN", "starting_structure": "a calculated one from the Alexandria database"}, "values": {"unscreened_plasma_energy_of_free_electrons_eV": 2.65, "least_unscreened_plasma_energy_over_polarisations_eV": 1.56, "polarisation_of_plasmon_and_onset": "across c", "lowest_plasmon_eV": 18.24, "interband_onset_eV": null, "reflectance_percent": {"450 nm": 58, "550 nm": 60, "633 nm": 63, "650 nm": 62}, "permittivity_at_633_nm": {"ε1": 3.2, "ε2": 40}, "interband_ε2": {"0.5 eV": 14, "0.75 eV": 38, "1 eV": 53, "1.25 eV": 44, "1.5 eV": 38, "2 eV": 38, "3 eV": 21, "5 eV": 7.2}, "colour_CIELAB": {"L*": 82, "a*": 3, "b*": 2, "C*": 3}, "sunlight_absorbed_by_an_opaque_piece_percent": 39, "daylight_through_a_10_nm_film_percent": 14, "width_of_hyperbolic_range_eV": 0.0, "absorption_of_a_small_sphere_in_water_um2_per_um3": {"400 to 700 nm": 9.7, "700 to 1350 nm": 2.8}, "mean_interband_ε2_from_800_to_2500_nm": 40}, "ground_state": {"method": "r²SCAN", "program": "our DFT code", "energy_above_hull_meV_per_atom": 99, "magnetic_order": "antiferromagnetic"}, "repeats": [{"of": "a metal's optical spectrum", "report": ["Where the record gives no value, any figure that this repeat has for it isn't a value either.", "Optical spectrum by independent particles, in VASP with r²SCAN, on the structure that r²SCAN relaxed in our DFT code, without local fields or spin–orbit coupling. It takes from our DFT code what the highest bands add to ε₁. The free electrons' damping isn't calculated, but taken as 0.1 eV. VASP smears the transitions by 0.25 eV, against 0.1 in our DFT code, so more of the lowest ones' absorption can show at 0.5 eV.", "The free electrons' plasma energy is 2.51 eV (2.9 across c and 1.4 along c). The plasmon is given for light polarised across c, where the crystal conducts best. That polarisation's ε₁ first rises through zero at 0.36 eV, but with an ε₂ of 46 that is too damped to count as a plasmon. The lowest zero that is sharp, or has little loss, is the plasmon at 18.19 eV.", "The transitions between bands give a mean ε₂ of 25 at 0.5 eV, 47 at 1 eV, 36 at 2 eV, 21 at 3 eV and 7.5 at 5 eV. Up to 8 eV, it has peaks of 47 at 1.1 eV and 8.1 at 7.1 eV. For light polarised across c, their ε₂ is already over 1 at 0.3 eV, the lowest energy that is looked at, so no onset is given. A clear window, in which it stays under 1 just above the plasmon, is looked for only where the plasmon lies under 5 eV.", "At 633 nm (1.96 eV) the mean ε is 4.3 + 37i, which carries no surface plasmon at this wavelength, so that the quality −ε₁/ε₂ counts as 0, and a flat surface reflects 61%, as a mean over polarisations.", "It reflects 58% at 450 nm, 60% at 550 nm and 61% at 650 nm. In daylight that is a lightness L* of 82, with a* = 1 (red is positive and green negative) and b* = 2 (yellow is positive and blue negative), for a chroma of 2.", "An opaque piece absorbs 40% of sunlight (AM1.5G), and a free film 10 nm thick, with its ε averaged over directions, would pass 14% of daylight.", "A sphere of it in water, far smaller than the wavelength, has a cross-section for absorption, in μm² for each μm³, of 9.7 from 400 to 700 nm and 2.8 from 700 to 1350 nm, as means over photon energy. It has no strong, clear peak between 0.5 and 5 eV, but rises to 64 by 5 eV. The sphere's plasmon needs ε₁ near −3.5 and a small ε₂.", "From 800 to 2500 nm the transitions between bands give a mean ε₂ of 40. Within that range their ε₂ is 25 at 0.5 eV, 38 at 0.75 eV, 47 at 1 eV, 44 at 1.25 eV and 39 at 1.5 eV.", "From 2.11 eV to 2.80 eV, ε₁ is negative for one polarisation and positive for another, and that is the widest of several such stretches. But to count as hyperbolic it has to be larger in size than ε₂ in both, and no such range is 0.05 eV wide. Within that stretch it comes nearest at 2.59 eV, where ε is −1.5 + 25i across c and 1.6 + 27i along c.", "These values are from the mean of the spectra on several k-meshes, whose plasma energies are 2.5, 2.5 and 2.5 eV."]}], "notes_on_the_results": {"notes": ["The free electrons' plasma energy is 2.65 eV (3.0 across c and 1.6 along c). The plasmon is given for light polarised across c, where the crystal conducts best. That polarisation's ε₁ first rises through zero at 0.40 eV, but with an ε₂ of 30 that is too damped to count as a plasmon. The lowest zero that is sharp, or has little loss, is the plasmon at 18.24 eV.", "Up to 8 eV, the mean ε₂ of the transitions between bands has local peaks of 54 at 1.0 eV and 8.4 at 7.1 eV. For light polarised across c, the ε₂ of the transitions between bands is already over 1 at 0.3 eV, the lowest energy that is looked at, so no onset is given. A clear window, in which it stays under 1 just above the plasmon, is looked for only where the plasmon lies under 5 eV.", "The absorption of a small sphere of it in water has no strong, clear peak between 0.5 and 5 eV, but rises to 67 μm² per μm³ by 5 eV. The sphere's plasmon needs ε₁ near −3.5 and a small ε₂.", "From 2.01 eV to 2.39 eV, ε₁ is negative for one polarisation and positive for another, and that is the widest of several such stretches. But to count as hyperbolic it has to be larger in size than ε₂ in both, and no such range is 0.05 eV wide. Within that stretch it comes nearest at 2.31 eV, where ε is −2.0 + 26i across c and 2.0 + 27i along c."]}, "run_times": {"this_property": ["Our DFT code, r²SCAN single point with independent-particle optics (8 atoms, 864 k-points, 108 bands, k·p interpolation between the k-points, spin-polarised): 3.3 min on 4 vCPUs (AMD EPYC)."]}}